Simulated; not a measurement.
{"formula": "Mg3ZnGa4", "space_group": "C2/m", "property": "orbital make-up of the electronic states", "method": {"name": "r²SCAN, with Löwdin's projections of the states", "program": "our DFT code", "known_error": "In our tests on 61 crystals, our DFT code and VASP agreed within 0.05 eV on a centre and 1 point on a share nine times in ten, but another choice of orbitals often changes a share by 10 to 60% of itself, and typically moves a centre by 0.1 eV, or by 0.3 for an early metal's d and 0.7 for a metal's p."}, "notes": ["Our DFT code projects the states on free atoms' orbitals, made orthogonal by Löwdin's method, and our own script averages over energy, so counts and shares are approximate.", "A shell's centre is the mean energy of the middle 80% of its filled states, over all its element's atoms, and its marks are the means around their 10% and 90% points. Its count includes its share of the bonds, so a formally empty shell has one too.", "In our tests against measurement (in arXiv:1505.05245 and arXiv:2007.11150), r²SCAN put the d states of Zn and Cd 1.6 to 3.2 eV too high.", "Energies are from the Fermi level, and states are counted down to −17 eV. A shell may have gaps between its marks, so its centre is a mean and needn't be a level. Weight in a distant band can pull a mark far out, and the centre too.", "Densities of states are of both spins, and are converged to about 5%, except beside narrow peaks and in dips. Those at the Fermi level are averaged over about 0.1 eV, so beside a steep edge they take in its tail.", "The rest of the states lies in shells that aren't named, such as most elements' outer s, or in no orbital, as between the atoms. Most metals' empty p shells aren't projected on, so their neighbours' counts and shares take in part of that weight."], "structure": {"cell": {"a": 19.71, "b": 4.236, "c": 3.609, "beta": 96.66}, "sites": [["Mg", "2a", 0, 0, 0], ["Mg", "4i", 0.1342, 0, 0.6011], ["Zn", "2d", 0, 0.5, 0.5], ["Ga", "4i", 0.2736, 0, 0.7793], ["Ga", "4i", 0.4031, 0, 0.9186]], "relaxed_in": "r²SCAN", "starting_structure": "a calculated one from the Alexandria database"}, "values": {"filled_shells": {"Zn 3d": {"electrons_per_atom": 10.0, "centre_eV": -7.9, "lower_mark_eV": -8.2, "upper_mark_eV": -7.7}, "Ga 4s": {"electrons_per_atom": 1.4, "centre_eV": -6.22, "lower_mark_eV": -9.3, "upper_mark_eV": -1.7}, "Ga 4p": {"electrons_per_atom": 2.7, "centre_eV": -3.22, "lower_mark_eV": -7.5, "upper_mark_eV": -0.6}}, "states_at_the_fermi_level_per_eV_per_atom": 0.33, "mean_states_per_eV_per_atom_in_ranges_from_the_fermi_level": {"−1.5 to 0 eV": 0.34, "−0.3 to 0 eV": 0.35, "0 to 0.3 eV": 0.32, "0 to 1.5 eV": 0.33}, "shares_at_the_fermi_level_percent": {"Ga 4p": 60, "Ga 4s": 13, "Zn 3d": 1, "the rest": 27}, "states_at_the_fermi_level_per_eV_per_atom_of_its_element": {"Zn 3d": 0.015, "Ga 4s": 0.085, "Ga 4p": 0.4}}, "ground_state": {"method": "r²SCAN", "program": "our DFT code", "energy_above_hull_meV_per_atom": 104, "magnetic_order": "none"}, "notes_on_the_results": {"notes": ["Within 1.5 eV of the Fermi level the density of states, per eV and atom and averaged over about 0.1 eV, is highest (0.40) at the upper end of that range. Within 1.5 eV of the Fermi level it is lowest (0.30) at +0.40 eV."]}, "run_times": {"this_property": ["Our DFT code, r²SCAN single point with density of states (8 atoms, 810 k-points, 4,608-point k-mesh for the density of states): 52 s on 16 vCPUs (AMD EPYC)."]}}